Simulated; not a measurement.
{"formula": "Mo3FePtN", "space_group": "P2_13", "property": "magnetic moments under pressure", "method": {"name": "r²SCAN, from cells of slightly less and more volume with the shape and atoms relaxed, at 0 K", "program": "dft", "known_error": "In our tests of r²SCAN on three strongly magnetic metals, the net moment's fall with pressure was within 12% of the measured one in two of them, but three times too small in YFe₂, and in 29 crystals whose d ln m/d ln V was 1 or more, another meta-GGA found no magnetic order in half, and typically differed by a factor of two in the rest."}, "notes": ["The values leave out spin–orbit coupling.", "The remaining notes are on the crystal's structure and ground state.", "r²SCAN can give a metal moments that are too large, or that the real one lacks, and can choose the wrong order."], "structure": {"cell": {"a": 6.785}, "sites": [["Mo", "12b", 0.0385, 0.127, 0.8007], ["Fe", "4a", 0.18, 0.18, 0.18], ["Pt", "4a", 0.5656, 0.5656, 0.5656], ["N", "4a", 0.8738, 0.8738, 0.8738]], "relaxed_in": "r²SCAN", "starting_structure": "a calculated one from the Materials Project"}, "values": {"log_moment_slope_with_log_volume": 1.18, "hydrostatic_bulk_modulus_GPa": 277}, "ground_state": {"method": "r²SCAN", "program": "dft", "energy_above_hull_meV_per_atom": 0, "magnetic_order": "ferromagnetic"}, "notes_on_the_results": {"notes": ["With 2% less and more volume (steps of 0.02 in ln V), and the shape and atoms relaxed, in the same magnetic order, the pressure changes by +5.80 and −5.29 GPa, which is a bulk modulus of 277 GPa.", "The integral of the spin density's size, which is 0.65 μB per atom, changes by −2.41% when squeezed and by +2.29% when stretched, so d ln m/d ln V is 1.18. The net moment changes by −0.060 and +0.052 μB per formula unit."]}, "run_times": {"this_property": ["r²SCAN relaxation in a fixed cell, 3 runs (24 atoms, 432 k-points, spin-polarised): from 40 s (2 steps) to 3.1 min (4 steps) on 16 vCPUs, summing to 4.8 min."]}}